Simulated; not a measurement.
{"formula": "C32H26N2O12", "space_group": "P-1", "property": "refractive index and optical absorption", "method": {"name": "r²SCAN+rVV10 by independent particles, moved to HSE06's gap, without excitons, local fields, phonons or spin–orbit coupling", "program": "dft", "known_error": "In our tests on three crystals of molecules or rare-gas atoms the refractive index was 6 to 9% too high, partly because their relaxed cells are denser than the measured ones."}, "notes": ["Local fields, which are strong in a molecule or a molecular ion, would lower the index most along its bonds, and can halve the birefringence, though they hardly changed a carbonate's.", "The onsets rest on HSE06's gap, which is too narrow in such crystals, and leave out excitons, which lower a real edge and so take back much of that error, or reverse it. In our two tests, that gap lay 0.3 and 0.4 eV above the measured edge of absorption.", "Coordinates of k are in the reciprocal axes of the conventional cell."], "caution": "Some of these results are doubtful; see the notes after them.", "structure": {"cell": {"a": 6.823, "b": 9.831, "c": 10.048, "alpha": 83.33, "beta": 81.92, "gamma": 77.41}, "sites": [["C", "2i", 0.0282, 0.194, 0.2334], ["C", "2i", 0.0319, 0.0184, 0.4315], ["C", "2i", 0.0441, 0.8463, 0.6267], ["C", "2i", 0.0499, 0.3382, 0.782], ["C", "2i", 0.1044, 0.2048, 0.845], ["C", "2i", 0.1235, 0.3698, 0.6484], ["C", "2i", 0.1687, 0.9186, 0.3561], ["C", "2i", 0.1792, 0.75, 0.5508], ["C", "2i", 0.2337, 0.9569, 0.2144], ["C", "2i", 0.2328, 0.0977, 0.7744], ["C", "2i", 0.2403, 0.7858, 0.4151], ["C", "2i", 0.2505, 0.2638, 0.5771], ["C", "2i", 0.3028, 0.1291, 0.6389], ["C", "2i", 0.3305, 0.2897, 0.4338], ["C", "2i", 0.4245, 0.4356, 0.9071], ["C", "2i", 0.4834, 0.3612, 0.04], ["H", "2i", 0.0506, 0.5809, 0.1621], ["H", "2i", 0.0475, 0.1822, 0.9496], ["H", "2i", 0.0794, 0.4736, 0.5991], ["H", "2i", 0.2363, 0.6466, 0.5975], ["H", "2i", 0.2842, 0.9519, 0.9347], ["H", "2i", 0.2647, 0.4877, 0.9171], ["H", "2i", 0.3435, 0.71, 0.3553], ["H", "2i", 0.3955, 0.8982, 0.7827], ["H", "2i", 0.3757, 0.4314, 0.2937], ["H", "2i", 0.4005, 0.0476, 0.5825], ["H", "2i", 0.3877, 0.2865, 0.0783], ["H", "2i", 0.3573, 0.6925, 0.9713], ["H", "2i", 0.4528, 0.3619, 0.8304], ["O", "2i", 0.0145, 0.6918, 0.8256], ["O", "2i", 0.1644, 0.0924, 0.1637], ["O", "2i", 0.3221, 0.4236, 0.3922], ["O", "2i", 0.3443, 0.8804, 0.1375], ["O", "2i", 0.3985, 0.1958, 0.3593], ["O", "2i", 0.4547, 0.4613, 0.1378], ["N", "2i", 0.2805, 0.963, 0.8334]], "relaxed_in": "r²SCAN+rVV10", "starting_structure": "a measured one from the Crystallography Open Database"}, "values": {"refractive_index_at_long_wavelengths": 1.92, "electronic_permittivity": 3.67, "refractive_index_at_589_nm": 1.84, "refractive_index_at_589_nm_by_polarisation": {"at 39° from a": 1.16, "at 52° from a": 2.02, "at 47° from c": 2.17}, "birefringence_at_long_wavelengths": 0.41, "birefringence_at_589_nm": 1.014, "abbe_number": null, "onset_of_direct_absorption_at_1_per_μm_eV": 1.64, "onset_above_band_gap_eV": 0.0, "onset_of_direct_absorption_at_10_per_μm_eV": 1.65, "direct_absorption_at_589_nm_per_μm": 0, "efficiency_of_an_ideal_solar_cell_0.5_μm_thick_by_direct_absorption_percent": 11.1}, "ground_state": {"method": "r²SCAN+rVV10", "program": "dft", "energy_above_hull_meV_per_atom": 208, "magnetic_order": "none"}, "notes_on_the_results": {"notes": ["Every transition is moved up by 0.59 eV, which makes the least direct gap 1.64 eV, as in HSE06. That is also its band gap.", "The transition across r²SCAN+rVV10's least direct gap, at the zone-boundary point k = (0, 0, 0.5), is weak: its Kane energy 2|p|²/m is 0.14 eV, as a mean over polarisations. No transition at that point up to 3.0 eV higher has a mean Kane energy of 1 eV. But absorption is strong just above that gap, so the transition across the least direct gap doesn't describe the edge.", "Some polarisation reaches 1 per μm at 1.64 eV, but from 1.86 to 2.60 eV none does, and only at 3.44 eV do they all. The first polarisation lies at 36° from c and the last at 37° from a, 28° apart. In between, the strongest absorption falls back to 0.00 per μm, at 2.07 eV.", "Up to 9 eV, the mean ε₂, smoothed by 0.1 eV, has 5 peaks, of which the lowest in energy and the most prominent are 2.1 at 3.4 eV, 2.3 at 3.7 eV, 4.5 at 5.1 eV and 3.1 at 6.3 eV.", "The mean index rises by 0.4046 from 656 to 486 nm, for an Abbe number of 2.1, which doesn't count, since the crystal absorbs at or near those wavelengths.", "Sunlight (AM1.5G) offers 24.4 mA/cm² above the band gap of 1.64 eV, of which a film 500 nm thick on a mirror, with no reflection at its front, absorbs 9.2. With only the radiative loss of a perfect absorber with that gap, a film's efficiency would be 11.1%.", "A weaker band lies below the main absorption, and the onset at 1 per μm may be either's.", "The remaining notes are on the crystal's structure and ground state.", "Its volume ends 5% smaller than in the measured structure from which it began. The calculation leaves out thermal and zero-point expansion.", "In our tests on crystals of molecules, so narrow a gap in r²SCAN+rVV10 was typically 25 to 40% narrower than HSE06's, which may itself be too narrow."]}, "run_times": {"this_property": ["HSE06 single point with band energies (72 atoms, 18 k-points, bands at 6 k-points): 54 s on 32 vCPUs (Intel Xeon).", "r²SCAN+rVV10 single point with independent-particle optics (72 atoms, 36 k-points, 282 bands, k·p interpolation between the k-points): 89 s on 16 vCPUs (Intel Xeon).", "r²SCAN+rVV10 single point with independent-particle optics (72 atoms, 36 k-points, 1 k-point for the optics, 85 empty bands): 65 s on 16 vCPUs (Intel Xeon).", "Together these used 70 vCPU-minutes."]}}